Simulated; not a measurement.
{"material": "amorphous Fe₅₉B₃₂Cr₉", "nominal_atomic_percent": {"B": 32.0, "Cr": 9.0, "Fe": 59.0}, "how_its_cells_were_made": "The learned potential PET-OMat-S 1.0 cooled 4 melts of about 100 atoms (starting temperature 2400 to 2700 K) at 67 to 73 K/ps, with its pressure corrected to DFT's, to 45% of their starting temperature, and then to 300 K in a few ps. VASP, in r²SCAN at one k-point, with collinear spin from a ferromagnetic start, then relaxed each glass's atoms and volume at 0 K. So fast a quench leaves more disorder than a real glass has, and the composition may really crystallise or unmix.", "cell": "Number 1 of 4. One cell's values scatter about the glass's.", "atoms_in_the_cell": {"B": 32, "Cr": 9, "Fe": 59}, "structure": {"method": "A learned potential's quench, relaxed in r²SCAN by VASP.", "cubic_cell_side_angstrom": 9.895, "positions_angstrom": {"B": [[1.71, 9.71, 8.01], [2.0, 5.95, 8.48], [1.95, 4.52, 5.69], [9.28, 7.64, 9.23], [2.64, 2.86, 5.49], [9.02, 1.87, 6.88], [5.78, 0.54, 0.54], [2.54, 5.02, 1.69], [5.83, 8.74, 4.27], [4.95, 7.87, 2.93], [9.47, 1.26, 0.38], [7.65, 8.98, 4.74], [7.6, 6.26, 2.64], [6.06, 1.9, 5.66], [3.02, 1.04, 5.54], [4.42, 8.09, 6.95], [6.02, 6.71, 2.08], [3.29, 0.97, 2.44], [4.4, 3.88, 2.93], [8.37, 4.51, 7.86], [8.42, 5.23, 1.44], [4.73, 6.4, 6.51], [0.53, 2.66, 0.92], [7.0, 9.18, 0.59], [9.73, 6.6, 6.15], [3.36, 2.8, 9.35], [0.96, 8.47, 2.05], [7.34, 2.75, 2.94], [0.72, 9.31, 6.54], [1.47, 0.07, 5.08], [5.7, 1.43, 7.34], [5.56, 5.98, 0.51]], "Cr": [[7.56, 0.92, 1.74], [8.46, 4.53, 3.45], [9.03, 9.05, 0.85], [2.66, 2.77, 1.62], [6.21, 6.12, 4.34], [3.46, 6.35, 0.24], [3.52, 1.16, 7.83], [7.35, 0.38, 6.59], [6.83, 0.84, 3.99]], "Fe": [[0.58, 5.53, 4.53], [0.99, 7.94, 4.86], [6.08, 3.62, 4.4], [1.29, 1.44, 6.72], [5.22, 8.19, 0.71], [0.54, 4.53, 1.97], [7.53, 6.94, 0.51], [5.61, 6.91, 8.46], [6.23, 5.03, 6.84], [0.84, 7.58, 7.8], [4.07, 5.05, 8.15], [9.52, 0.19, 8.2], [9.44, 2.08, 2.95], [7.2, 2.95, 7.28], [2.07, 6.73, 3.0], [5.43, 2.4, 9.24], [9.56, 6.88, 2.41], [7.5, 8.58, 8.57], [9.35, 9.38, 3.29], [3.03, 9.39, 3.88], [8.27, 3.17, 1.03], [7.15, 8.35, 2.69], [2.74, 9.08, 6.43], [0.49, 5.04, 7.24], [9.4, 0.63, 5.27], [4.05, 4.85, 5.24], [2.38, 4.16, 3.66], [8.19, 6.53, 7.7], [0.39, 3.22, 5.39], [5.41, 2.26, 1.94], [1.59, 1.64, 9.3], [2.34, 3.51, 7.49], [4.22, 5.91, 2.64], [1.28, 0.66, 1.82], [3.71, 0.68, 0.36], [9.4, 5.4, 9.53], [7.52, 1.15, 9.12], [3.18, 8.18, 8.69], [8.04, 2.56, 5.07], [8.45, 7.05, 4.52], [4.59, 2.96, 6.56], [1.19, 6.87, 0.53], [9.51, 2.91, 8.6], [4.21, 2.1, 4.11], [6.37, 7.9, 6.26], [1.73, 1.7, 3.93], [6.85, 4.57, 9.36], [4.39, 4.21, 0.68], [5.36, 9.56, 8.39], [8.81, 8.42, 6.4], [3.02, 8.56, 1.62], [4.09, 7.51, 4.85], [1.81, 4.26, 9.71], [8.32, 4.88, 5.78], [6.34, 4.59, 2.06], [1.26, 9.17, 9.85], [2.46, 6.42, 6.39], [5.09, 9.88, 2.54], [4.91, 0.08, 5.7]]}}, "density": {"method": "The volume that VASP's r²SCAN gave after the learned potential's quench.", "known_error": "Against 31 measured amorphous metals it was 3% high on average, and its root-mean-square error in a change was 9%.", "g_per_cm3": 7.04}}